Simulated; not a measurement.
{"formula": "Pt5CdGe", "space_group": "P4/mmm", "property": "electric field gradients and quadrupole couplings", "method": {"name": "r²SCAN", "program": "dft", "known_error": "These runs use's own PAW data, which differ from the ground state's."}, "notes": ["The gradients are for atoms at rest. Vzz is the tensor's principal value of largest size. A coupling is the size of eQVzz/h, for the isotope's tabulated quadrupole moment Q (Stone, IAEA, INDC(NDS)-0833, 2021). A site's number counts its element's sites in the structure's order.", "Spin–orbit coupling is left out, which can move the gradients at and beside Pt. In our tests it moved some heavy elements' by next to nothing, and Bi's in Bi₂Se₃ by over half."], "caution": "Some of these results are doubtful; see the notes after them.", "structure": {"cell": {"a": 3.965, "c": 7.269}, "sites": [["Pt", "1a", 0, 0, 0], ["Pt", "4i", 0, 0.5, 0.2866], ["Cd", "1c", 0.5, 0.5, 0], ["Ge", "1b", 0, 0, 0.5]], "relaxed_in": "r²SCAN", "starting_structure": "a calculated one, made by putting other elements into a structure from the Materials Project or the Crystallography Open Database and relaxing it with the learned potential PET-OMat"}, "values": {"sites": {"Pt1": {"Vzz_1e21_V_per_m2": -7.66, "asymmetry": 0.0, "Vzz_axis": "along c"}, "Pt2": {"Vzz_1e21_V_per_m2": -4.34, "asymmetry": 0.31, "Vzz_axis": "at right angles to c"}, "Cd": {"Vzz_1e21_V_per_m2": 0.38, "asymmetry": 0.0}, "Ge": {"Vzz_1e21_V_per_m2": 0.46, "asymmetry": 0.0, "isotope": "73Ge", "quadrupole_coupling_size_MHz": 2.16, "highest_NQR_line_MHz": 0.36}}}, "ground_state": {"method": "r²SCAN", "program": "dft", "energy_above_hull_meV_per_atom": 8, "magnetic_order": "none"}, "notes_on_the_results": {"notes": ["By Löwdin's projections in the DFT code, Pt1's d orbitals hold 9.21 electrons, and dxy + dx²−y² − (dxz + dyz)/2 − dz² is +0.08, with z along the axis of Vzz; Pt2's d orbitals hold 9.08 electrons, and dxy + dx²−y² − (dxz + dyz)/2 − dz² is +0.15, with z along the axis of Vzz. These counts move charge from anions to cations, so they compare only between sites with like neighbours, and to about 0.03 electron. A positive imbalance makes Vzz more positive, but uneven p orbitals, which aren't counted, often outweigh it.", "The gradient at Pt1 and Pt2 is what is left of large parts that cancel.", "At Cd and Ge, a coarser mesh of k-points may change the gradient by up to a quarter, or by 0.04 × 10²¹ V/m² where it is small.", "We haven't compared a gradient at Pt1 and Pt2 with measurement, so the known error doesn't cover it."]}, "run_times": {"this_property": ["r²SCAN single point with electric field gradients (7 atoms, 3,468 k-points): 2.1 min on 4 vCPUs (Intel Xeon).", "r²SCAN single point with electric field gradients on a coarser k-mesh as a check (7 atoms, 1,536 k-points): 26 s on 4 vCPUs (Intel Xeon).", "r²SCAN single point (7 atoms, 810 k-points): 26 s on 4 vCPUs (Intel Xeon).", "Together these used 12 vCPU-minutes."]}}